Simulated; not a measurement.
{"formula": "CdInF5", "space_group": "C2/c", "property": "band gap", "method": {"name": "HSE06, without phonons or spin–orbit coupling, but for the values that name the coupling", "program": "dft"}, "structure": {"cell": {"a": 9.194, "b": 6.66, "c": 7.942, "beta": 115.26}, "sites": [["Cd", "4e", 0, 0.463, 0.25], ["In", "4a", 0, 0, 0], ["F", "4e", 0, 0.1045, 0.25], ["F", "8f", 0.0231, 0.3055, 0.9687], ["F", "8f", 0.2426, 0.0422, 0.632]], "relaxed_in": "r²SCAN", "starting_structure": "a calculated one from the Alexandria database"}, "values": {"band_gap_eV": 5.4, "gap_type": "direct", "valence_top_at": "Γ", "conduction_bottom_at": "Γ", "least_direct_gap_eV": 5.4, "band_gap_with_spin_orbit_eV": 5.4}, "ground_state": {"method": "r²SCAN", "program": "dft", "energy_above_hull_meV_per_atom": 48, "band_gap_eV": 4.08, "magnetic_order": "none"}, "notes_on_the_results": {"notes": ["Spin–orbit coupling doesn't change the gap in r²SCAN on this structure, and so is taken not to change HSE06's."], "on_the_method": {"known_error": "In our tests on ten ionic halides to which it gave 4 to 6 eV, HSE06 was 1.1 to 2.6 eV narrower than the measured band gap."}}, "run_times": {"this_property": ["HSE06 single point with band energies (14 atoms, 30 k-points, bands at 4 k-points): 17 s on 16 vCPUs (AMD EPYC).", "r²SCAN+SOC single point with band energies (14 atoms, 48 k-points, with a search for the band edges over many further k-points): 23 s on 16 vCPUs (Intel Xeon).", "Together these used 11 vCPU-minutes.", "Of these, the runs added for a study of the band edges with spin–orbit coupling (methods run: r²SCAN+SOC) used 6.1 vCPU-minutes.", "A calculation may also rest on runs that weren't added for it."]}}